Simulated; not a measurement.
{"formula": "C8H12O3", "space_group": "P-1", "property": "refractive index and optical absorption", "method": {"name": "r²SCAN+rVV10 by independent particles, moved to HSE06's gap, without excitons, local fields, phonons or spin–orbit coupling", "program": "dft", "known_error": "In our tests on three crystals of molecules or rare-gas atoms the refractive index was 6 to 9% too high, partly because their relaxed cells are denser than the measured ones."}, "notes": ["The onsets rest on HSE06's gap, which is too narrow in such crystals, and leave out excitons, which lower a real edge and so take back much of that error, or reverse it. In our two tests, that gap lay 0.3 and 0.4 eV above the measured edge of absorption.", "Coordinates of k are in the reciprocal axes of the conventional cell.", "The remaining notes are on the crystal's structure and ground state.", "In a crystal of molecules, the gap in r²SCAN+rVV10 was typically 35 to 45% narrower than by G₀W₀ in our tests."], "values": {"refractive_index_at_long_wavelengths": 1.59, "electronic_permittivity": 2.51, "refractive_index_at_589_nm": 1.6, "refractive_index_at_589_nm_by_polarisation": {"at 38° from c": 1.54, "at 8° from a": 1.61, "at 41° from b": 1.64}, "birefringence_at_long_wavelengths": 0.094, "birefringence_at_589_nm": 0.099, "abbe_number": 66, "onset_of_direct_absorption_at_1_per_μm_eV": 6.7, "onset_above_band_gap_eV": 0.01, "onset_of_direct_absorption_at_10_per_μm_eV": 7.64, "direct_absorption_at_589_nm_per_μm": 0, "efficiency_of_an_ideal_solar_cell_0.5_μm_thick_by_direct_absorption_percent": 0.0}, "structure": {"cell": {"a": 5.782, "b": 7.076, "c": 10.348, "alpha": 90.57, "beta": 101.86, "gamma": 112.35}, "sites": [["C", "2i", 0.0387, 0.2511, 0.2738], ["C", "2i", 0.1196, 0.7404, 0.3646], ["C", "2i", 0.2237, 0.6658, 0.1561], ["C", "2i", 0.2435, 0.4446, 0.3488], ["C", "2i", 0.2869, 0.6573, 0.3054], ["C", "2i", 0.3157, 0.2993, 0.2751], ["C", "2i", 0.3171, 0.8689, 0.0999], ["C", "2i", 0.4241, 0.7123, 0.0756], ["H", "2i", 0.0558, 0.8674, 0.6674], ["H", "2i", 0.0319, 0.5602, 0.1082], ["H", "2i", 0.0837, 0.7364, 0.8172], ["H", "2i", 0.2338, 0.296, 0.6544], ["H", "2i", 0.1875, 0.899, 0.0192], ["H", "2i", 0.2841, 0.4461, 0.4561], ["H", "2i", 0.38, 0.3471, 0.1852], ["H", "2i", 0.3671, 0.6307, 0.9777], ["H", "2i", 0.4106, 0.2125, 0.3335], ["H", "2i", 0.38, 0.2557, 0.8731], ["H", "2i", 0.4444, 1.0011, 0.1685], ["H", "2i", 0.4364, 0.1101, 0.5724], ["O", "2i", 0.1261, 0.3608, 0.6869], ["O", "2i", 0.2076, 0.8845, 0.4502], ["O", "2i", 0.4511, 0.2116, 0.6415]], "relaxed_in": "r²SCAN+rVV10", "starting_structure": "a measured one from the Crystallography Open Database"}, "ground_state": {"method": "r²SCAN+rVV10", "program": "dft", "energy_above_hull_meV_per_atom": 207, "magnetic_order": "none"}, "notes_on_the_results": {"notes": ["Every transition is moved up by 1.23 eV, which makes the least direct gap 6.69 eV, as in HSE06. That is also its band gap.", "The transition across r²SCAN+rVV10's least direct gap, at a point near k = (−0.42, 0.11, 0.5), is weak: its Kane energy 2|p|²/m is 0.11 eV, as a mean over polarisations. The first transition at that point whose mean Kane energy is 1 eV or more lies 1.78 eV higher.", "Some polarisation reaches 1 per μm at 6.69 eV, and at 7.13 eV all of them do, a spread of 0.44 eV. The first polarisation lies at 25° from b and the last at 37° from a, 89° apart.", "Up to 14 eV, the mean ε₂, smoothed by 0.1 eV, has peaks of 0.29 at 6.9 eV, 0.81 at 7.8 eV, 2.4 at 8.6 eV and 3.6 at 11.4 eV.", "The remaining notes are on the crystal's structure and ground state.", "Its volume ends 6% smaller than in the measured structure from which it began. The calculation leaves out thermal and zero-point expansion."]}, "run_times": {"this_property": ["HSE06 single point with band energies (46 atoms, 18 k-points, bands at 9 k-points): 54 s on 16 vCPUs (Intel Xeon).", "r²SCAN+rVV10 single point with independent-particle optics (46 atoms, 60 k-points, 163 bands, k·p interpolation between the k-points): 23 s on 16 vCPUs (Intel Xeon).", "r²SCAN+rVV10 single point with independent-particle optics (46 atoms, 60 k-points, 1 k-point for the optics, 71 empty bands): 30 s on 16 vCPUs (Intel Xeon).", "Together these used 29 vCPU-minutes."]}}